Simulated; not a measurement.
{"formula": "SrCaMg2F8", "space_group": "I-4", "property": "doping limits", "method": {"name": "r²SCAN supercells of the charged native defects, at one k-point, corrected for their size, and set against HSE06's band edges", "program": "VASP 6.6.1, with our DFT code for the band edges and the permittivity, and pydefect 0.10.1 for the correction", "known_error": "Where two crystals' limits differed by 0.75 eV or more, the one with the lower value had reached the higher measured carrier density in 26 of 26 p-type pairs, mostly against three oxides, and 36 of 47 n-type ones, and in wide gaps the limits can be too hopeful by 0.7 eV or more."}, "notes": ["A limit is the Fermi level at which the first of these native defects costs nothing, and says nothing of whether a dopant dissolves or is shallow. The growth may be as rich in F as the element is at 0 K, and isn't limited by the hot gas.", "The remaining notes are on the crystal's structure and ground state.", "The gap of a halide in r²SCAN is typically 25 to 35% too narrow, by our tests."], "values": {"host_band_gap_eV": 9.15, "p_type_limit_above_valence_band_eV": null, "n_type_limit_below_conduction_band_eV": null, "growth_for_these_limits": "the best for each doping"}, "structure": {"cell": {"a": 5.33, "c": 11.206}, "sites": [["Sr", "2a", 0, 0, 0], ["Ca", "2c", 0, 0.5, 0.25], ["Mg", "2b", 0, 0, 0.5], ["Mg", "2d", 0, 0.5, 0.75], ["F", "8g", 0.165, 0.252, 0.4089], ["F", "8g", 0.1827, 0.749, 0.8346]], "relaxed_in": "r²SCAN", "starting_structure": "a calculated one from the Alexandria database"}, "ground_state": {"method": "r²SCAN", "program": "our DFT code", "energy_above_hull_meV_per_atom": 67, "magnetic_order": "none"}, "notes_on_the_results": {"notes": ["The limits are from vacancies of Sr, Ca, Mg and F; the vacancy of a whole MgF₄ ion; interstitial Sr, Ca, Mg and F; the antisites F on Sr, F on Ca, F on Mg, Sr on F, Ca on F and Mg on F. Net charges are in brackets, with any spin. With its electrons paired, each is taken at its usual charges, or, if it has none, at growing charges of both signs, up to one that is too great for it, and beyond 4 only as far as its ions' full charges lead. Unpaired electrons are tried where one of those states has a level for them. A listed state needn't be the defect's stable one anywhere in the gap, and at a high charge may include carriers that the host traps beside it. No molecular ion was calculated as an interstitial. The supercell has 60 atoms, and its images lie 10.1 Å apart. There, at one mean-value k-point, away from Γ, VASP relaxed 90 defect structures with PBEsol, and then, with r²SCAN, each defect's best at each charge that it held. A relaxation stops, often at its first step in the second functional, once it is predicted to gain under 4 meV more in the first or 8 meV in the second, and that gain is counted. One that runs out of steps may have up to 50 meV left. The size correction (after Kumagai and Oba) uses a static permittivity of 10.6 to 13.9 by axis.", "Aligned by the mean electrostatic potential, HSE06's valence-band top lies 1.07 eV below r²SCAN's, and its conduction-band bottom 0.33 eV above r²SCAN's, whose gap is 7.75 eV with the supercell's settings. HSE06 can make a gap this wide too narrow, and both limits too hopeful. In our tests the limits were up to 0.7 eV too hopeful in main-group oxides and nitrides, and the gaps fell shortest in salts, while those of titanates and a tantalate were about right. The chemical potentials are bounded by the crystal's competing phases, calculated in our DFT code with r²SCAN at 0 K. Any lower form of its own formula is ignored. These energies put the crystal 67 meV per atom above its competing phases of other formulas, so it is taken as level with them, which narrows the chemical potentials' range or fixes them. No growth is in equilibrium with so unstable a crystal. Its own atoms' chemical potentials are on average 0.07 eV higher than those that are used, and one element's may be many times that, which could shift a limit either way.", "p-type limit: not settled, since the whole cell rearranged around one form of the F vacancy (+), the F vacancy (2+), one form of the MgF₄ vacancy (2+), interstitial Sr (2+), interstitial Ca (2+), interstitial Mg (2+), F on Mg (+), Sr on F (3+), Ca on F (3+) and Mg on F (3+), which might pin first. The structures that did settle put it at 0.73 eV or more, counted from the valence-band top into the gap. With the Fermi level at that value, the MgF₄ vacancy (2+) costs nothing. This is with chemical potentials, counted from the elements at 0 K, of −12.72 eV for Sr, −12.73 eV for Ca, −11.51 eV for Mg and 0.00 eV for F, in equilibrium with F₂, solid CaF₂ from the Materials Project, solid MgF₂ from the Materials Project and solid SrF₂ from the Materials Project.", "In that growth, with the Fermi level at the valence-band top, the formation energies, in the order in which the donors would pin it, are −1.45 eV for the MgF₄ vacancy (2+), −0.69 eV for the F vacancy (+), −0.61 eV for interstitial F (+) and 6.21 eV for the MgF₄ vacancy (+, spin 1/2). For Sr on F (+), Ca on F (+) and Mg on F (+) there is only a rough estimate from PBEsol, by which each would pin the Fermi level later. Around the MgF₄ vacancy (2+), its 4 nearest Sr (at first 3.77 Å away) move by under 0.05 Å on average, its 4 nearest Ca (at first 3.87 Å away) move about 0.25 Å outwards, and its 4 nearest Mg (at first 3.87 Å away) move by under 0.05 Å on average, counted from where the ion's middle was.", "n-type limit: not settled, since the whole cell rearranged around the Ca vacancy (2−), one form of the Mg vacancy (2−), interstitial F (−) and F on Ca (3−), which might pin first. The structures that did settle put it at 1.02 eV or more, counted from the conduction-band bottom into the gap. With the Fermi level at that value, the Sr vacancy (2−) costs nothing. This is with chemical potentials, counted from the elements at 0 K, of −1.22 eV for Sr, −1.23 eV for Ca, 0.00 eV for Mg and −5.75 eV for F, in equilibrium with elemental Mg, solid CaF₂ from the Materials Project, solid MgF₂ from the Materials Project and solid SrF₂ from the Materials Project.", "In that growth, with the Fermi level at the conduction-band bottom, the formation energies, in the order in which the acceptors would pin it, are −2.05 eV for the Sr vacancy (2−), −1.72 eV for the Mg vacancy (2−), −0.36 eV for the F vacancy (−), 6.71 eV for the Mg vacancy (−, spin 1/2) and 12.93 eV for F on Sr (−). For a lower form of F on Sr (−), F on Sr (3−), F on Sr (2−), F on Ca (−), F on Mg (−), F on Mg (3−), Sr on F (−), Sr on F (3−), Ca on F (−), Ca on F (3−), Mg on F (−) and Mg on F (3−) there is only a rough estimate from PBEsol, by which each would pin the Fermi level later. Around the Sr vacancy (2−), its 8 nearest F (at first 2.44 to 2.49 Å away) move about 0.15 Å outwards.", "F on Sr (+), F on Ca (+) and F on Mg (3+) are left out, since each doesn't hold that charge here, and takes electrons from the valence band or from distant atoms. Whether a defect holds a charge was tested only in PBEsol or r²SCAN, so a state that is left out might be held with the Fermi level between r²SCAN's band edge and HSE06's. A hole or an electron in a wide orbital that is made of a band's own states is taken to move with that band's edge from r²SCAN to HSE06. The formation energies above include that change, which is 1.07 eV for the Mg vacancy (−, spin 1/2)."]}, "run_times": {"this_property": ["Our DFT code, r²SCAN single point (12 atoms, 75 k-points): 9 s on 4 vCPUs (Intel Xeon).", "Our DFT code, HSE06 single point with band energies (12 atoms, 32 k-points, bands at 1 k-point): 19 s on 16 vCPUs (AMD EPYC).", "Our DFT code, r²SCAN single point with band energies (12 atoms, 128 k-points, bands at 4 k-points): 15 s on 4 vCPUs (Intel Xeon).", "Our DFT code, r²SCAN DFPT Γ-point phonons, permittivity and Born charges with their ground state (12 atoms, 75 k-points, further k-points of its own for the field's response): 37 s on 16 vCPUs (Intel Xeon).", "pydefect, finite-size charge corrections, 100 runs: 1 to 3 s each on 4 vCPUs (AMD EPYC), summing to 3.7 min.", "Our DFT code, r²SCAN DFPT permittivity and Born charges with their ground state (12 atoms, 75 k-points, further k-points of its own for the field's response): 10 s on 16 vCPUs (AMD EPYC).", "Our DFT code, RPA@r²SCAN dielectric matrix at one q-point with its ground state (12 atoms, 4 k-points, 664 empty bands, 150 eV screening cutoff): 6 s on 16 vCPUs (AMD EPYC).", "Our DFT code, DD-RSH-CAM single point (12 atoms, 32 k-points): 19 s on 16 vCPUs (Intel Xeon).", "Our DFT code, DD-RSH-CAM's screened stand-in single point with band energies (12 atoms, 32 k-points, bands at 1 k-point): 47 s on 16 vCPUs (Intel Xeon).", "Its runs, timed or not, include those on the perfect crystal, and any on an element, but not those behind its hull of competing phases."]}}